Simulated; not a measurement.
{"formula": "Na4UZr3Te8", "space_group": "R-3m", "property": "magnetic ground state among collinear orders", "method": {"name": "r²SCAN+rVV10", "program": "dft", "known_error": "On compounds of Ce, Yb and the actinides in our tests, it told rightly whether a magnet has a net moment or is an antiferromagnet in 29 of 41, and gave moments to 30 of 43 that have no magnetic order. Its competing phases and elements may have used any of our builds. Put on one zero, their energies agreed within 0.13 meV per atom in nine of ten, but about one magnetic run in fifty ended in another state."}, "notes": ["The moments are spins alone, and a site's is that within a sphere whose radius is about 0.4 of its atom's shortest bond.", "A partly filled 5f shell has several states in r²SCAN, and a calculation can end in one that is up to 0.1 eV per atom above the lowest, with another gap and another ranking of the magnetic orders. In our tests, r²SCAN's volumes for metals with moments on uranium ran from 4% too small to 7% too large.", "The moments on uranium are the spins alone, without the orbital moment, which opposes the spin and is usually as large or larger. The real moments on uranium, and their order, may be quite different, and in many such metals they vanish.", "Spin–orbit coupling, which is left out, splits the 5f bands of uranium, and DFT can miss strong correlation in them, so the real states at the Fermi level may be quite different.", "r²SCAN+rVV10 can give a metal moments that are too large, or that the real one lacks, and can choose the wrong order."], "caution": "Some of these results are doubtful; see the notes after them.", "values": {"magnetic_order": "antiferromagnetic", "kind_of_order_is_decided_in_this_method": false, "net_moment_μB_per_formula_unit": 0.0, "site_moments_μB": {"U": [2.58, -2.58], "Zr": [0.19, -0.19]}, "list_of_orders": [{"order": "parallel spins (0.1 μB on Zr)", "energy_meV_per_magnetic_atom": 0}, {"order": "the ground state's order (spins opposed in none of the U–Zr pairs at 7.21 Å and all at 8.01 Å)", "energy_meV_per_magnetic_atom": 1.4}, {"order": "spins opposed in all of the U–Zr pairs at 7.21 Å and all at 8.01 Å (0.4 μB on only 1/3 of the Zr)", "energy_meV_per_magnetic_atom": 18.5}, {"order": "spins opposed in all of the U–Zr pairs at 7.21 Å and none at 8.01 Å (0.4 μB on only 1/3 of the Zr)", "energy_meV_per_magnetic_atom": 27}]}, "structure": {"cell": {"a": 8.331, "c": 22.936}, "sites": [["Na", "3a", 0, 0, 0], ["Na", "9e", 0.5, 0, 0], ["U", "3b", 0, 0, 0.5], ["Zr", "9d", 0.5, 0, 0.5], ["Te", "6c", 0, 0, 0.242], ["Te", "18h", 0.1598, 0.8402, 0.0885]], "relaxed_in": "r²SCAN+rVV10", "starting_structure": "a calculated one from the Alexandria database"}, "ground_state": {"method": "r²SCAN+rVV10", "program": "dft", "energy_above_hull_meV_per_atom": 27}, "notes_on_the_results": {"notes": ["By their coarse meshes of k-points, the list's energies can be several meV off.", "The magnetic order is undecided, since the lowest states are too close to rank with confidence. One of them has a net moment of 3.7 μB per formula unit, and the values are for another. Spins are parallel out to 8.33 Å, and opposed in all of the U–U pairs at 9.03 Å and in all at 12.29 Å. The spins form alternating (001) layers, 7.6 Å apart.", "This is the lowest state found from eight collinear starts. The list's distances and energies, per U, are from rougher runs with fewer k-points, on the structure relaxed from parallel spins. With the full k-points, and relaxed only where that promised a gain, this state lies 3.4 meV per U below parallel spins. Relaxing this order promised next to no gain, so its structure is the one to which the parallel start relaxed. The list leaves out further states, from +49 up.", "Its bands and formation energy have no values with spin–orbit coupling, since the further runs for that didn't find the crystal's magnetic state again.", "The sizes of their spin moments in μB with the coupling, and in brackets without it, are: U 2.41 (2.59), Zr 0.27 (0.49)."]}}